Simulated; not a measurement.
{"material": "Co(0001) on B-ended TiB₂(0001) (aluminium diboride structure)", "family": "metal films on ceramics with which they would react", "design": {"metal": "Co(0001)", "substrate": "TiB2(0001):B"}, "interface": "Co(0001) on B-ended TiB₂(0001) (aluminium diboride structure)", "metal_structure": "hcp", "model": "A clean film on a clean face, at 0 K. It is strained to a common cell with at least six of its atoms to a layer, and never to a smaller one or a multiple of that, even where the two lattices match, so it usually meets the face at many different sites. The work of adhesion is the work to part them, or twice the metal's surface energy if that is less. The contact angle follows from it by the Young–Dupré equation.", "method": "r²SCAN+rVV10 with PAW at 450 eV, in the DFT code. The learned potential PET-MAD searched for the face's reconstruction and the film's placing, and DFT relaxed the lowest that it found, with the ceramic's lower half held and the film's outer layers rigid. There is no dipole correction. Each material's crystal and surface energy, and an insulator's band edges, were calculated once beforehand, and aren't among this design's timed runs.", "check_against_measurements": {"summary": "This method failed its check. On 45 pairs that would react, changes in the work of adhesion were 1.3 J/m² from those of liquid drops, mostly read at second hand, where 0.45 was allowed and predicting none gives 0.94. Under half of the large changes had the right sign. The drops' works were divided by 0.78, for temperature. A real drop lies on the products of its reaction, while this film lies on the unreacted crystal. The angle was not scored, and the height and any barrier are unchecked.", "properties": {}}, "warnings": ["The pair was screened for reactions by a potential with no spin, which can miss this metal's."], "caution": "Some of these results are doubtful; see the notes after them.", "work_of_adhesion_J_per_m2": 4.96, "work_to_part_J_per_m2": 4.96, "work_to_part_before_sides_relax_J_per_m2": 5.47, "work_to_part_by_PET_MAD_J_per_m2": 5.31, "given_back_as_sides_relax_J_per_m2": {"film": 0.34, "ceramic": 0.17}, "contact_angle_degrees": 19, "metal_surface_energy_J_per_m2": 2.55, "ceramic_surface_energy_mean_of_both_faces_J_per_m2": 4.68, "first_layer_above_highest_ceramic_atom_angstrom": 1.66, "first_layer_to_nearest_ceramic_atom": {"Co–Ti": {"least_angstrom": 3.01, "mean_angstrom": 3.52, "film_atoms": 13, "film_atoms_near_the_least": 3, "near_means_within_angstrom": 0.35}, "Co–B": {"least_angstrom": 2.01, "mean_angstrom": 2.07, "film_atoms": 13, "film_atoms_near_the_least": 13, "near_means_within_angstrom": 0.35}}, "in_the_top_angstrom_of_a_cell_of_the_bare_face": "2 B", "area_angstrom2": 71.2, "film_principal_strains": [0.0204, 0.0204], "angle_as_laid_between_film_shortest_in_plane_bond_and_face_shortest_repeat_degrees": 13.9, "k_mesh": [3, 3, 1], "structure_relaxed_by_PET_MAD": {"cell_angstrom": [[9.068, 0.0, 0.0], [-4.534, 7.853, 0.0], [0.0, 0.0, 26.527]], "elements": ["Ti", "Ti", "Ti", "Ti", "Ti", "Ti", "Ti", "Ti", "Ti", "B", "B", "B", "B", "B", "B", "B", "B", "B", "B", "B", "B", "B", "B", "B", "B", "B", "B", "Ti", "Ti", "Ti", "Ti", "Ti", "Ti", "Ti", "Ti", "Ti", "B", "B", "B", "B", "B", "B", "B", "B", "B", "B", "B", "B", "B", "B", "B", "B", "B", "B", "Ti", "Ti", "Ti", "Ti", "Ti", "Ti", "Ti", "Ti", "Ti", "B", "B", "B", "B", "B", "B", "B", "B", "B", "B", "B", "B", "B", "B", "B", "B", "B", "B", "Co", "Co", "Co", "Co", "Co", "Co", "Co", "Co", "Co", "Co", "Co", "Co", "Co", "Co", "Co", "Co", "Co", "Co", "Co", "Co", "Co", "Co", "Co", "Co", "Co", "Co", "Co", "Co", "Co", "Co", "Co", "Co", "Co", "Co", "Co", "Co", "Co", "Co", "Co", "Co", "Co", "Co", "Co", "Co", "Co", "Co", "Co", "Co", "Co", "Co", "Co", "Co"], "positions_angstrom": [[0.0, 0.0, 5.5], [-1.511, 2.618, 5.5], [-3.022, 5.235, 5.5], [3.023, 0.0, 5.5], [1.512, 2.618, 5.5], [0.0, 5.235, 5.5], [6.045, 0.0, 5.5], [4.534, 2.618, 5.5], [3.023, 5.235, 5.5], [0.0, 1.745, 7.03], [-1.511, 4.363, 7.03], [-3.022, 6.98, 7.03], [3.023, 1.745, 7.03], [1.511, 4.363, 7.03], [0.0, 6.98, 7.03], [6.045, 1.745, 7.03], [4.534, 4.363, 7.03], [3.023, 6.98, 7.03], [1.511, 0.873, 7.03], [0.0, 3.49, 7.03], [-1.511, 6.108, 7.03], [4.534, 0.873, 7.03], [3.023, 3.49, 7.03], [1.511, 6.108, 7.03], [7.556, 0.873, 7.03], [6.045, 3.49, 7.03], [4.534, 6.108, 7.03], [0.0, 0.0, 8.648], [-1.511, 2.618, 8.648], [-3.022, 5.235, 8.648], [3.022, 0.0, 8.648], [1.511, 2.618, 8.648], [0.0, 5.235, 8.648], [6.045, 0.0, 8.648], [4.534, 2.618, 8.648], [3.022, 5.235, 8.648], [-0.004, 1.74, 10.256], [-1.508, 4.365, 10.257], [-3.022, 6.98, 10.259], [3.02, 1.745, 10.257], [1.512, 4.362, 10.24], [-0.001, 6.987, 10.256], [6.046, 1.745, 10.269], [4.542, 4.361, 10.257], [3.025, 6.977, 10.257], [1.507, 0.871, 10.258], [0.001, 3.492, 10.263], [-1.51, 6.114, 10.258], [4.531, 0.876, 10.249], [3.022, 3.49, 10.262], [1.513, 6.107, 10.263], [7.556, 0.868, 10.251], [6.051, 3.492, 10.249], [4.539, 6.105, 10.258], [-0.012, -0.022, 11.895], [-1.505, 2.61, 11.872], [-2.993, 5.238, 11.896], [3.01, 0.026, 11.897], [1.488, 2.611, 11.872], [0.007, 5.26, 11.871], [6.038, -0.001, 11.871], [4.54, 2.626, 11.871], [3.044, 5.217, 11.872], [-0.086, 1.718, 13.468], [-1.462, 4.396, 13.461], [-3.021, 6.986, 13.478], [2.975, 1.774, 13.466], [1.512, 4.36, 13.279], [0.023, 7.065, 13.467], [6.043, 1.746, 13.596], [4.601, 4.3, 13.475], [3.025, 6.914, 13.463], [1.439, 0.889, 13.494], [0.046, 3.485, 13.538], [-1.464, 6.168, 13.493], [4.495, 0.925, 13.39], [3.005, 3.534, 13.527], [1.481, 6.063, 13.536], [7.53, 0.803, 13.407], [6.116, 3.499, 13.394], [4.566, 6.041, 13.494], [2.871, 9.312, 15.26], [4.542, 7.598, 14.809], [5.383, 9.925, 15.185], [5.61, 3.114, 15.251], [6.286, 5.411, 14.84], [7.287, 7.996, 14.845], [12.316, 2.584, 15.314], [8.14, 3.769, 15.314], [8.89, 6.108, 15.196], [9.607, 8.585, 15.26], [10.567, 4.389, 15.231], [2.182, 6.802, 15.307], [3.83, 4.975, 15.18], [3.308, 7.841, 17.11], [4.996, 6.036, 17.032], [5.716, 8.381, 17.032], [1.497, 9.622, 17.173], [6.668, 4.224, 17.11], [7.386, 6.586, 17.035], [8.121, 8.941, 17.114], [8.512, 2.352, 17.163], [9.166, 4.778, 17.165], [9.839, 7.184, 17.165], [10.928, 2.975, 17.162], [11.611, 5.408, 17.16], [4.286, 3.621, 17.162], [2.894, 9.219, 19.023], [4.638, 7.407, 19.023], [5.336, 9.823, 19.023], [5.684, 3.179, 19.023], [6.382, 5.595, 19.023], [7.079, 8.011, 19.023], [12.311, 2.575, 19.023], [8.126, 3.783, 19.023], [8.823, 6.199, 19.023], [9.52, 8.615, 19.023], [10.567, 4.387, 19.023], [2.197, 6.803, 19.023], [3.94, 4.991, 19.023], [3.243, 7.81, 21.027], [4.987, 5.998, 21.027], [5.684, 8.414, 21.027], [1.499, 9.622, 21.027], [6.73, 4.185, 21.027], [7.428, 6.602, 21.027], [8.126, 9.018, 21.027], [8.474, 2.373, 21.027], [9.172, 4.79, 21.027], [9.869, 7.206, 21.027], [10.916, 2.977, 21.027], [11.613, 5.394, 21.027], [4.289, 3.581, 21.027]]}, "structure_relaxed_by_DFT": {"cell_angstrom": [[9.068, 0.0, 0.0], [-4.534, 7.853, 0.0], [0.0, 0.0, 26.527]], "elements": ["Ti", "Ti", "Ti", "Ti", "Ti", "Ti", "Ti", "Ti", "Ti", "B", "B", "B", "B", "B", "B", "B", "B", "B", "B", "B", "B", "B", "B", "B", "B", "B", "B", "Ti", "Ti", "Ti", "Ti", "Ti", "Ti", "Ti", "Ti", "Ti", "B", "B", "B", "B", "B", "B", "B", "B", "B", "B", "B", "B", "B", "B", "B", "B", "B", "B", "Ti", "Ti", "Ti", "Ti", "Ti", "Ti", "Ti", "Ti", "Ti", "B", "B", "B", "B", "B", "B", "B", "B", "B", "B", "B", "B", "B", "B", "B", "B", "B", "B", "Co", "Co", "Co", "Co", "Co", "Co", "Co", "Co", "Co", "Co", "Co", "Co", "Co", "Co", "Co", "Co", "Co", "Co", "Co", "Co", "Co", "Co", "Co", "Co", "Co", "Co", "Co", "Co", "Co", "Co", "Co", "Co", "Co", "Co", "Co", "Co", "Co", "Co", "Co", "Co", "Co", "Co", "Co", "Co", "Co", "Co", "Co", "Co", "Co", "Co", "Co", "Co"], "positions_angstrom": [[0.0, 0.0, 5.5], [-1.511, 2.618, 5.5], [-3.022, 5.235, 5.5], [3.023, 0.0, 5.5], [1.512, 2.618, 5.5], [0.0, 5.235, 5.5], [6.045, 0.0, 5.5], [4.534, 2.618, 5.5], [3.023, 5.235, 5.5], [0.0, 1.745, 7.03], [-1.511, 4.363, 7.03], [-3.022, 6.98, 7.03], [3.023, 1.745, 7.03], [1.511, 4.363, 7.03], [0.0, 6.98, 7.03], [6.045, 1.745, 7.03], [4.534, 4.363, 7.03], [3.023, 6.98, 7.03], [1.511, 0.873, 7.03], [0.0, 3.49, 7.03], [-1.511, 6.108, 7.03], [4.534, 0.873, 7.03], [3.023, 3.49, 7.03], [1.511, 6.108, 7.03], [7.556, 0.873, 7.03], [6.045, 3.49, 7.03], [4.534, 6.108, 7.03], [0.0, 0.0, 8.648], [-1.511, 2.618, 8.648], [-3.022, 5.235, 8.648], [3.022, 0.0, 8.648], [1.511, 2.618, 8.648], [0.0, 5.235, 8.648], [6.045, 0.0, 8.648], [4.534, 2.618, 8.648], [3.022, 5.235, 8.648], [-0.004, 1.743, 10.254], [-1.508, 4.363, 10.254], [-3.022, 6.981, 10.25], [3.021, 1.748, 10.254], [1.511, 4.363, 10.252], [0.0, 6.985, 10.255], [6.045, 1.745, 10.262], [4.538, 4.361, 10.255], [3.022, 6.978, 10.254], [1.508, 0.874, 10.251], [-0.0, 3.492, 10.257], [-1.509, 6.111, 10.251], [4.533, 0.876, 10.255], [3.022, 3.49, 10.257], [1.513, 6.108, 10.257], [7.555, 0.87, 10.255], [6.048, 3.49, 10.255], [4.535, 6.105, 10.251], [-0.007, -0.019, 11.869], [-1.512, 2.612, 11.869], [-3.001, 5.24, 11.869], [3.01, 0.018, 11.869], [1.487, 2.61, 11.869], [0.005, 5.26, 11.869], [6.041, 0.002, 11.869], [4.538, 2.622, 11.868], [3.042, 5.22, 11.87], [-0.066, 1.721, 13.449], [-1.466, 4.398, 13.436], [-3.02, 6.984, 13.411], [2.971, 1.771, 13.438], [1.51, 4.363, 13.304], [0.013, 7.051, 13.45], [6.044, 1.747, 13.568], [4.588, 4.319, 13.453], [3.03, 6.922, 13.436], [1.451, 0.878, 13.433], [0.024, 3.49, 13.511], [-1.477, 6.161, 13.434], [4.494, 0.921, 13.399], [3.009, 3.516, 13.505], [1.498, 6.084, 13.512], [7.536, 0.813, 13.404], [6.105, 3.503, 13.399], [4.565, 6.056, 13.434], [2.895, 9.293, 15.356], [4.556, 7.578, 14.869], [5.402, 9.895, 15.258], [5.633, 3.122, 15.355], [6.287, 5.419, 14.886], [7.288, 7.99, 14.885], [12.322, 2.537, 15.388], [8.114, 3.792, 15.391], [8.874, 6.108, 15.269], [9.603, 8.578, 15.358], [10.577, 4.382, 15.309], [2.23, 6.813, 15.386], [3.856, 4.993, 15.258], [3.312, 7.819, 17.203], [5.002, 6.02, 17.075], [5.716, 8.388, 17.074], [1.51, 9.616, 17.268], [6.699, 4.22, 17.206], [7.41, 6.585, 17.08], [8.121, 8.954, 17.206], [8.513, 2.38, 17.249], [9.188, 4.78, 17.253], [9.878, 7.17, 17.25], [10.926, 2.977, 17.249], [11.618, 5.385, 17.249], [4.276, 3.594, 17.247], [2.904, 9.214, 19.224], [4.648, 7.402, 19.224], [5.345, 9.818, 19.224], [5.694, 3.174, 19.224], [6.392, 5.59, 19.224], [7.089, 8.006, 19.224], [12.32, 2.57, 19.224], [8.135, 3.778, 19.224], [8.833, 6.194, 19.224], [9.53, 8.61, 19.224], [10.577, 4.382, 19.224], [2.207, 6.798, 19.224], [3.95, 4.986, 19.224], [3.253, 7.805, 21.228], [4.997, 5.992, 21.228], [5.694, 8.409, 21.228], [1.509, 9.617, 21.228], [6.74, 4.18, 21.228], [7.438, 6.596, 21.228], [8.135, 9.013, 21.228], [8.484, 2.368, 21.228], [9.182, 4.784, 21.228], [9.879, 7.201, 21.228], [10.925, 2.972, 21.228], [11.623, 5.388, 21.228], [4.299, 3.576, 21.228]]}, "notes_on_the_results": {"warnings": ["Some of the ceramic's atoms have moments in the joined cell, so its bare slab was relaxed with spin too, from those moments. That lowered it by 0.29 J/m², with moments that ended at up to 0.52 μB. The work to part allows for this, though only roughly, since the two cells' moments needn't be arranged alike. The ceramic's surface energy doesn't.", "By PET-MAD's energies of known phases, these two would react, by 0.10 eV an atom. This is their contact before any new phase has grown."]}, "run_times": ["search of a film's placings with PET-MAD (133 atoms): 98 s on 16 vCPUs (AMD EPYC).", "r²SCAN+rVV10 relaxation of a slab (133 atoms): 661 s on 60 vCPUs (Intel Xeon).", "r²SCAN+rVV10 relaxation of a slab, 5 runs (52 to 81 atoms): 46 to 2,386 s each on 16 vCPUs (Intel Xeon)."]}